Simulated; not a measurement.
{"formula": "RaZrO3", "space_group": "Pm-3m", "property": "spin–orbit splittings at the band edges", "method": {"name": "r²SCAN with spin–orbit coupling", "program": "dft", "known_error": "In our tests on 11 semiconductors with no atom heavier than tellurium, r²SCAN's split-off energies were typically 5% under the measured ones (in Carrier and Wei, arXiv:cond-mat/0403409), while its gaps are usually too narrow, and its spin splittings have had only one test against measurement (Sakano et al., arXiv:1205.3005)."}, "notes": ["The bands, and so the gap, were made self-consistent with spin–orbit coupling, with no atom moved.", "The crystal has an inversion, which with time reversal keeps every level twofold, so no band's spins are split.", "The remaining notes are on the crystal's structure and ground state.", "Nearly all the compounds of Ra from which the hull is built are copies of like elements' compounds, so a missing competing phase is likelier than usual.", "The gap in r²SCAN is typically 20 to 30% too narrow, by our tests."], "structure": {"cell": {"a": 4.245}, "sites": [["Ra", "1a", 0, 0, 0], ["Zr", "1b", 0.5, 0.5, 0.5], ["O", "3c", 0, 0.5, 0.5]], "relaxed_in": "r²SCAN", "starting_structure": "a guess, made by putting other elements into another crystal's structure, with its cell estimated from like compounds, by learned potentials and a fit to DFT's volumes"}, "values": {"r²SCAN_gap_without_the_coupling_eV": 3.72, "r²SCAN_gap_with_the_coupling_eV": 3.69, "valence_top_at": "R", "conduction_bottom_at": "Γ", "valence_split_off_energy_eV": 0.017, "valence_spin_splitting_meV": 0, "valence_spin_splitting_coefficient_α_eV_Å": 0, "conduction_split_off_energy_eV": 0.098, "conduction_spin_splitting_meV": 0, "conduction_spin_splitting_coefficient_α_eV_Å": 0}, "ground_state": {"method": "r²SCAN", "program": "dft", "energy_above_hull_meV_per_atom": 0, "magnetic_order": "none"}, "notes_on_the_results": {"notes": ["Without the coupling, the valence edge at R is a threefold level. With it, the edge there is fourfold, counting spins, and a twofold level lies 17 meV lower, which is the split-off energy.", "Without the coupling, the conduction edge at Γ is a threefold level. With it, the edge there is fourfold, counting spins, and a twofold level lies 98 meV higher, which is the split-off energy."]}, "run_times": {"this_property": ["r²SCAN+SOC single point with band energies (5 atoms, 108 k-points, with a search for the band edges over many further k-points): 11 s on 16 vCPUs (AMD EPYC)."]}}